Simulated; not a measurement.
{"formula": "Mg2InUS6", "space_group": "R3", "property": "magnetic ground state among collinear orders", "method": {"name": "r²SCAN", "program": "dft", "known_error": "On compounds of Ce, Yb and the actinides in our tests, it told rightly whether a magnet has a net moment or is an antiferromagnet in 29 of 41, and gave moments to 30 of 43 that have no magnetic order. Its competing phases and elements may have used any of our builds. Put on one zero, their energies agreed within 0.13 meV per atom in nine of ten, but about one magnetic run in fifty ended in another state."}, "notes": ["The moments are spins alone, and a site's is that within a sphere whose radius is about 0.4 of its atom's shortest bond.", "A label such as S1 counts that element's sites, in the structure's order.", "The values with spin–orbit coupling rest on a further run, with no atom moved and the spins started along c. All the others leave it out. A small change in an actinide's spin doesn't show that the coupling matters little.", "A partly filled 5f shell has several states in r²SCAN, and a calculation can end in one that is up to 0.1 eV per atom above the lowest, with another gap and another ranking of the magnetic orders.", "The moments on uranium are the spins alone, without the orbital moment, which opposes the spin and is usually as large or larger. The real moments on uranium, and their order, may be quite different, or they may vanish.", "r²SCAN puts the filled 5f levels of uranium too high and the empty ones too low, so the real gap may be much wider than r²SCAN's.", "With spin–orbit coupling a gap in r²SCAN is usually too narrow, so it needn't be nearer the real one than the gap without."], "caution": "Some of these results are doubtful; see the notes after them.", "structure": {"cell": {"a": 6.532, "c": 17.874}, "sites": [["Mg", "3a", 0, 0, 0], ["Mg", "3a", 0, 0, 0.495], ["In", "3a", 0, 0, 0.1952], ["U", "3a", 0, 0, 0.689], ["S", "9b", 0.0071, 0.694, 0.5945], ["S", "9b", 0.0234, 0.3575, 0.7626]], "relaxed_in": "r²SCAN", "starting_structure": "a calculated one from the Alexandria database"}, "values": {"magnetic_order": "ferromagnetic", "kind_of_order_is_decided_in_this_method": false, "net_moment_μB_per_formula_unit": 1.0, "magnetisation_T": 0.053, "site_moments_μB": {"U": 1.22, "S1": -0.05, "S2": -0.05}, "with_spin_orbit": {"sizes_of_spin_moments_μB": {"U": 1.11}, "net_spin_moment_μB_per_formula_unit": 0.94}, "without_it_on_the_same_k_points": {"sizes_of_spin_moments_μB": {"U": 1.22}, "net_spin_moment_μB_per_formula_unit": 1.0}, "list_of_orders": [{"order": "parallel spins", "energy_meV_per_magnetic_atom": 0}, {"order": "spins opposed in none of the U–U pairs at 6.53 Å and all at 7.05 Å", "energy_meV_per_magnetic_atom": 0.1}, {"order": "spins opposed in 2/3 of the U–U pairs at 6.53 Å and 1/3 at 7.05 Å", "energy_meV_per_magnetic_atom": 0.3}, {"order": "spins opposed in 2/3 of the U–U pairs at 6.53 Å and 2/3 at 7.05 Å", "energy_meV_per_magnetic_atom": 0.3}]}, "ground_state": {"method": "r²SCAN", "program": "dft", "energy_above_hull_meV_per_atom": 66}, "notes_on_the_results": {"notes": ["By their coarse meshes of k-points, the list's energies can be several meV off.", "The lowest orders that were compared lie within 1 meV per magnetic atom of each other, so in this method the crystal would order only below about 10 K, if at all, unless other pairs of spins couple more strongly.", "The magnetic order is undecided, since the lowest states are too close to rank with confidence. One of them has opposed spins and no net moment, and the values are for another.", "This is the lowest state found from five collinear starts. The list's distances and energies, per U, are from rougher runs with fewer k-points, on the structure relaxed from parallel spins. With the full k-points, and relaxed only where that promised a gain, the best other state lies 0.1 meV per U higher. The gap depends on the order: in r²SCAN and on the same k-points, another state, with opposed spins and no net moment, has a gap that is 0.18 eV wider. The list leaves out the state without moments, which lies at +666."]}}